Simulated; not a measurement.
{"formula": "LiBiMnF6", "space_group": "P-31c", "property": "electric field gradients and quadrupole couplings", "method": {"name": "r²SCAN+U (U = 1.7 eV on Mn)", "program": "dft", "known_error": "In our tests on 74 crystals, none a known magnet or with a U, 83 quadrupole couplings lay typically 10% from the measured ones, but small ones can be far off, and in four salts with nearly degenerate d orbitals Fe's Mössbauer splittings were mostly 1.6 to 3 times too large."}, "notes": ["The gradients are for atoms at rest. Vzz is the tensor's principal value of largest size. A coupling is the size of eQVzz/h, for the isotope's tabulated quadrupole moment Q (Stone, IAEA, INDC(NDS)-0833, 2021, and for Bi arXiv:2503.19488). The gradients are calculated with harder PAW data than usual, which can change the gradients at elements other than Bi by about a tenth.", "Spin–orbit coupling is left out, which can move the gradients at and beside Bi. In our tests it moved some heavy elements' by next to nothing, and Bi's in Bi₂Se₃ by over half.", "The gradients are those of the magnetic state, whose order, uneven filling of the orbitals or slight distortion can give a site a gradient or an asymmetry that the structure's symmetry forbids. Where it makes a site's atoms differ, the largest is given. An NQR line leaves out the hyperfine field of that order, which would split it.", "The remaining notes are on the crystal's structure and ground state.", "In our tests on five chlorides and bromides, the gap in r²SCAN with a U was up to 1.5 eV too narrow. We have tested no fluoride, whose gap may be several eV too narrow.", "With spin–orbit coupling a gap in r²SCAN+U is usually too narrow, so it needn't be nearer the real one than the gap without.", "r²SCAN+U can choose the wrong magnetic order, or give one to a crystal that really has none."], "caution": "The crystal's structure or ground state is in some doubt; see the notes after the results.", "structure": {"cell": {"a": 5.292, "c": 9.973}, "sites": [["Li", "2c", "1/3", "2/3", 0.25], ["Bi", "2b", 0, 0, 0], ["Mn", "2d", "2/3", "1/3", 0.25], ["F", "12i", 0.011, 0.3532, 0.1358]], "relaxed_in": "r²SCAN+U (U = 1.7 eV on Mn)", "starting_structure": "a calculated one from the Alexandria database"}, "values": {"sites": {"Li": {"Vzz_1e21_V_per_m2": -0.036, "asymmetry": 0.0, "isotope": "7Li", "quadrupole_coupling_size_MHz": 0.035, "highest_NQR_line_MHz": 0.017}, "Bi": {"Vzz_1e21_V_per_m2": -4.35, "asymmetry": 0.0, "Vzz_axis": "along c", "isotope": "209Bi", "quadrupole_coupling_size_MHz": 44.4, "highest_NQR_line_MHz": 7.4}, "Mn": {"Vzz_1e21_V_per_m2": 1.15, "asymmetry": 0.0, "isotope": "55Mn", "quadrupole_coupling_size_MHz": 9.18, "highest_NQR_line_MHz": 2.75}, "F": {"Vzz_1e21_V_per_m2": 6.02, "asymmetry": 0.63}}}, "ground_state": {"method": "r²SCAN+U", "program": "dft", "energy_above_hull_meV_per_atom": 33, "magnetic_order": "antiferromagnetic", "kind_of_order_is_decided_in_this_method": false}, "notes_on_the_results": {"notes": ["By Löwdin's projections, Bi's p orbital along the axis of Vzz holds 0.41 electrons, and the two across it 0.39 each on average. These counts move charge from anions to cations, so they compare only between sites with like neighbours, and to about 0.03 electron. In our tests an imbalance of under 0.2 electron followed the gradient poorly.", "The remaining notes are on the crystal's structure and ground state.", "The magnetic order is undecided, since the lowest states are too close to rank with confidence.", "The gap depends on the order: in r²SCAN+U and on the same k-points, another state, with a net moment of 5.0 μB per formula unit, has a gap that is 0.25 eV narrower."]}, "run_times": {"this_property": ["r²SCAN+U single point with electric field gradients (18 atoms, 196 k-points, spin-polarised, 800 eV cutoff): 48 s on 16 vCPUs (Intel Xeon).", "r²SCAN+U single point (18 atoms, 196 k-points, spin-polarised): 26 s on 16 vCPUs (Intel Xeon).", "Together these used 20 vCPU-minutes."]}}